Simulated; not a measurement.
{"formula": "C30H34O8", "space_group": "C2", "property": "band gap", "method": {"name": "HSE06, without phonons or spin–orbit coupling, but for the values that name the coupling", "program": "dft", "known_error": "In our tests on crystals of molecules or rare-gas atoms, HSE06's gap was 2 to 4.6 eV narrower than our G₀W₀'s and 3.8 narrower than one measured band gap, though 0.3 above one edge of absorption."}, "notes": ["HSE06's band edges were sought on its k-mesh, at points where the ground state's bands lie at or near their edges, and where its own levels pointed to a narrower gap. So a place that symmetry doesn't fix is usually taken from those bands, and is only rough.", "Coordinates of k are in the reciprocal axes of the conventional cell."], "values": {"band_gap_eV": 5.41, "gap_type": "indirect", "valence_top_at": "zone-boundary point k = (1, 0, −0.5)", "conduction_bottom_at": "near k = (0, 0.48, 0.5)", "least_direct_gap_eV": 5.46, "least_direct_gap_at": "near k = (0.92, 0.41, −0.45)", "band_gap_with_spin_orbit_eV": 5.42}, "structure": {"cell": {"a": 15.14, "b": 5.949, "c": 14.558, "beta": 112.75}, "sites": [["C", "4c", 0.0317, 0, 0.0552], ["C", "4c", 0.0336, 0.474, 0.787], ["C", "4c", 0.0442, 0.8776, 0.747], ["C", "4c", 0.0616, 0.6386, 0.7226], ["C", "4c", 0.0689, 0.5207, 0.2238], ["C", "4c", 0.0796, 0.7652, 0.2004], ["C", "4c", 0.1168, 0.2603, 0.4809], ["C", "4c", 0.1315, 0.0829, 0.5475], ["C", "4c", 0.138, 0.0349, 0.079], ["C", "4c", 0.1678, 0.4593, 0.5123], ["C", "4c", 0.1845, 0.8312, 0.217], ["C", "4c", 0.1876, 0.8255, 0.0605], ["C", "4c", 0.1961, 0.1051, 0.6454], ["C", "4c", 0.2325, 0.482, 0.6103], ["C", "4c", 0.2461, 0.3058, 0.6773], ["H", "4c", 0.0084, 0.1401, 0.0898], ["H", "4c", 0.0194, 0.6048, 0.6436], ["H", "4c", 0.0403, 0.301, 0.7661], ["H", "4c", 0.0534, 0.9968, 0.6947], ["H", "4c", 0.0667, 0.2411, 0.4044], ["H", "4c", 0.0822, 0.4934, 0.8651], ["H", "4c", 0.0914, 0.4147, 0.1758], ["H", "4c", 0.0949, 0.9231, 0.8221], ["H", "4c", 0.0929, 0.9262, 0.5229], ["H", "4c", 0.118, 0.488, 0.3004], ["H", "4c", 0.137, 0.6198, 0.7345], ["H", "4c", 0.1404, 0.726, -0.0021], ["H", "4c", 0.1512, 0.1886, 0.0453], ["H", "4c", 0.1584, 0.5977, 0.4609], ["H", "4c", 0.2083, -0.0326, 0.6977], ["H", "4c", 0.2273, 0.1362, 0.3652], ["H", "4c", 0.2532, 0.8706, 0.0501], ["O", "4c", 0.02, 0.7922, 0.0975], ["O", "4c", 0.052, 0.9131, 0.2598], ["O", "4c", 0.1844, 0.0563, 0.1851], ["O", "4c", 0.2129, 0.6997, 0.1512]], "relaxed_in": "r²SCAN+rVV10", "starting_structure": "a measured one from the Crystallography Open Database"}, "ground_state": {"method": "r²SCAN+rVV10", "program": "dft", "energy_above_hull_meV_per_atom": 206, "band_gap_eV": 4.56, "magnetic_order": "none"}, "notes_on_the_results": {"notes": ["The gap with spin–orbit coupling is HSE06's, plus the 0.01 eV that the coupling adds to the gap in r²SCAN on this structure.", "The remaining notes are on the crystal's structure and ground state.", "Its volume ends 6% smaller than in the measured structure from which it began. The calculation leaves out thermal and zero-point expansion."]}, "run_times": {"this_property": ["HSE06 single point with band energies (72 atoms, 15 k-points, bands at 7 k-points): 2.0 min on 16 vCPUs (Intel Xeon).", "r²SCAN single point, 2 runs (72 atoms): 9 s (25 k-points) and 26 s (100 k-points) on 16 vCPUs (AMD EPYC).", "r²SCAN single point with band energies, 3 runs (72 atoms, 25 k-points): from 40 s (bands at 15 k-points) to 58 s (bands at 42 k-points) on 16 vCPUs (Intel Xeon), summing to 2.4 min.", "r²SCAN+SOC single point with band energies (72 atoms, 25 k-points, with a search for the band edges over many further k-points): 1.9 min on 16 vCPUs (AMD EPYC).", "Together these used 1.9 vCPU-hours.", "Of these, the runs added for a study of the band edges with spin–orbit coupling (methods run: r²SCAN, r²SCAN+SOC) used 79 vCPU-minutes.", "A calculation may also rest on runs that weren't added for it."]}}